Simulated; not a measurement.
{"layers_of": "acac", "formula": "C5H7O2", "series": "Only the coverage changes.", "abbreviations": {"acac": "acetylacetonate, C5H7O2"}, "face": "ScSi(010)", "about": "Part of a network of reactions for the thermal atomic layer deposition of ScSi on itself. The slab was cut from the crystal at rev-vdW-DF2's lattice (a = 3.975, b = 9.870, c = 3.658 Å), and is 7.6 Å thick, with its lowest 50% of atoms held and Sc and Si outermost. In rev-vdW-DF2 it had the lowest surface energy of 26 endings of 9 low-index faces that aren't polar, each in its smallest cell, at chemical potentials midway between those of the film's equilibria with its two neighbouring solids. In rev-vdW-DF2's tests of this slab with Cl, CO and an adatom, a finer k-mesh than the energies' moved an energy of adsorption by up to 0.01 eV (0.6%), a wider cell (where the site was the same) by 0.007 eV (0.3%), and more held layers by 0.02 eV (1.1%), where the percentages are of those energies' mean size. Its low work function can bring the program's warning of density in the vacuum, but 7.5 Å more vacuum moved the energies of HN(CH₃)₂, CH₃ and Br by at most 0.001 eV (0.1% of their binding).", "method": "Plane-wave PAW DFT in our DFT code. rev-vdW-DF2 made the structures and vibrations, from starts that learned potentials proposed, and r²SCAN+rVV10, optB88-vdW and RPBE are single points on those structures. optB88-vdW is close kin to rev-vdW-DF2, so their agreement shows little. RPBE has no dispersion, so it binds large fragments too weakly, to the slab and to each other. A star marks what is adsorbed. Energies are electronic, with no zero-point energy unless they say so. PET-MAD ran with D3 dispersion. The slab is Sc44Si44, with its lowest 44 atoms held, in a cell of 1.60 nm² by 27.5 Å, with a dipole correction. Its k-mesh is 2×2 shifted for structures and 2×2 shifted for energies, which are extrapolated from a Gaussian smearing of 0.2 eV. Each energy had a search for lower electronic states. rev-vdW-DF2's also tested for a magnet, and the other methods have spin only where it found one. Each layer is the lowest that was found with every copy whole and touching the slab, and with no atom of the slab over about 1.8 Å from its site. It has to repeat with the cell, so an order that doesn't fit is missed. Copies may not come within bonding distance, of about 1.25 single bonds, except by metal, Si or B atoms, or as bare P. Nothing here tests a layer against breaking up, or against a compound of the film. The cell holds only a few copies, and some counts can't pack evenly in it. So where the binding jumps, and by how much, depends on the cell as well as on the ligand. ", "known_errors": ["Against 9 binding energies of H, O and small molecules on Ru, Rh and Ir, derived from measurements, the mean absolute error was 0.33 eV (29% of the mean size) in rev-vdW-DF2, 0.49 (43%) in r²SCAN+rVV10, 0.33 (29%) in optB88-vdW and 0.29 (25%) in RPBE. In rev-vdW-DF2, all of them were too strong. RPBE's error is mostly that of NH₃ and two alkanes, which it binds too weakly or not at all. In rev-vdW-DF2, 7 differences between them of over 0.2 eV (0.61 on average) were 25% off, and 100% had the right sign. So rev-vdW-DF2 missed our pass mark (0.2 eV and 25%, with differences under 50% off and 85% right in sign). Trends between faces are barely tested. No measured case had a halogen, a precursor or a large ligand, or was on Mo or a compound.", "Against the 7 densest layers seen in vacuum on Ru and Rh, the mean absolute error was 0.10 of a layer (17% of the mean size) in rev-vdW-DF2, 0.14 (23%) in r²SCAN+rVV10, 0.10 (17%) in optB88-vdW and 0.08 (14%) in RPBE. Ours end where one more molecule binds by under 30 kT, partly at assumed temperatures, and Cl's and Br's were 56% and 31% too dense in rev-vdW-DF2, though slow sticking may limit the measured ones. Against 2 measured falls of binding with coverage on Ru, the mean absolute error was 0.18 eV (41% of the mean size) in rev-vdW-DF2, 0.15 (34%) in r²SCAN+rVV10, 0.18 (40%) in optB88-vdW and 0.07 (16%) in RPBE. So rev-vdW-DF2 met our pass mark (20% in the layers, and 0.2 eV and 50% in the falls). No measured case was of a large ligand, or on Mo or a compound.", "For 42 random fragments and faces, a search twice as long from another seed differed by 0.010 eV a copy on average over 216 counts (4% of their mean change with coverage), and 0.24 at worst, where no atom of the slab had moved by over 0.8 Å. Where one had, it was 0.037 eV a copy on average over 69 counts (11% of their mean change with coverage), and 0.23 at worst.", "In 54 random cases with no spin in the narrower cells, VASP's r²SCAN+rVV10 gave the changes in a copy's mean energy with coverage within 0.011 eV of this program's on average (2.4% of their mean size), and 0.05 eV at worst."], "search": "At each count the learned potential PET-MAD began 48 to 96 relaxations, of ordered and random arrangements and of changes to the lowest. Another learned potential also ranked the lowest, with short anneals. DFT relaxed up to 5 of each count, and a lower one may exist.", "reaction": "5 CH4(g) + 2 H2O(g) → acac* + 8.5 H2(g)", "how_to_read": "A further copy's energy is the mean for those added since the row before. Structures have z from the clean slab's highest atom, and leave out H. Distances between copies leave out H.", "clean_face_in_rev-vdW-DF2": {"sides_Å": [[13.55, 0.0], [-4.03, 11.8]], "repeats_of_its_smallest_cell": 11, "work_function_eV": 2.94, "highest_atoms_Å": "Si 5.81 9.12 -2.07; Si 8.15 5.90 -2.07; Si 10.48 2.68 -2.07; Si 0.52 10.20 -2.07; Si 2.85 6.98 -2.07; Si 5.18 3.76 -2.07; Si 7.52 0.54 -2.07; Si -2.44 8.05 -2.07; Si -0.11 4.83 -2.07; Si 2.22 1.61 -2.07; Si 8.78 11.27 -2.07; Si 4.33 8.05 -0.40; Si 6.67 4.83 -0.40; Si 9.00 1.61 -0.40; Si -0.96 9.12 -0.40; Si 1.37 5.90 -0.40; Si 3.70 2.68 -0.40; Si 2.00 11.27 -0.40; Si 9.63 6.98 -0.40; Si 11.96 3.76 -0.40; Si 0.74 0.54 -0.40; Si 7.30 10.19 -0.40; Sc 6.98 7.51 0.00; Sc 9.31 4.29 0.00; Sc 11.65 1.07 0.00; Sc 1.69 8.59 0.00; Sc 4.02 5.37 0.00; Sc 6.35 2.15 0.00; Sc 4.65 10.73 0.00; Sc -1.28 6.44 0.00; Sc 1.06 3.22 0.00; Sc 3.39 0.00 0.00; Sc 9.94 9.66 0.00"}, "layers": [{"copies": 1, "per_nm²": 0.6, "each_further_copy_eV": {"rev-vdW-DF2": 2.17, "r²SCAN+rVV10": 2.74, "optB88-vdW": 1.87, "RPBE": 4.29, "range": "2.42 eV, 87% of their mean size (0.87 eV without RPBE)", "signs": "agree"}, "in_rev-vdW-DF2": {"copies_by_their_bonds": {"C to 1 Sc (×2); O to 1 Sc (×2)": 1}, "bonds_to_the_slab_Å": {"C–Sc": "2.68", "O–Sc": "2.03"}, "mean_bader_charge_e": -1.31, "work_function_eV": 3.1, "largest_move_of_a_slab_atom_Å": 0.2, "structure_Å": "C 1.90 0.06 2.50; C 0.47 -0.35 2.19; O 0.26 -1.65 2.14; C -0.62 0.56 2.46; C -0.53 1.96 2.53; C -1.59 2.76 3.24; O 0.51 2.64 2.08"}}, {"copies": 2, "per_nm²": 1.3, "each_further_copy_eV": {"rev-vdW-DF2": 2.22, "r²SCAN+rVV10": 2.73, "optB88-vdW": 1.83, "RPBE": 3.59, "range": "1.76 eV, 68% of their mean size (0.90 eV without RPBE)", "signs": "agree"}, "mean_of_all_copies_eV": {"rev-vdW-DF2": 2.19, "r²SCAN+rVV10": 2.73, "optB88-vdW": 1.85, "RPBE": 3.94}, "in_rev-vdW-DF2": {"copies_by_their_bonds": {"O to 1 Sc (×2)": 2}, "bonds_to_the_slab_Å": {"O–Sc": "2.02"}, "to_the_nearest_other_copy_Å": "3.43", "mean_bader_charge_e": -0.86, "work_function_eV": 2.75, "largest_move_of_a_slab_atom_Å": 0.17, "structure_Å": "C -3.19 1.70 3.92; C -1.90 2.03 3.21; O -1.66 1.34 2.16; C -1.07 3.04 3.73; C 0.14 3.52 3.21; C 0.86 4.64 3.92; O 0.72 3.07 2.16; C 8.02 4.93 3.90; C 9.31 5.24 3.20; O 9.57 4.54 2.16; C 10.15 6.26 3.72; C 11.37 6.73 3.20; C 12.07 7.87 3.90; O 11.96 6.28 2.16"}}, {"copies": 3, "per_nm²": 1.9, "each_further_copy_eV": {"rev-vdW-DF2": 2.01, "r²SCAN+rVV10": 2.53, "optB88-vdW": 1.6, "RPBE": 4.06, "range": "2.46 eV, 96% of their mean size (0.93 eV without RPBE)", "signs": "agree"}, "mean_of_all_copies_eV": {"rev-vdW-DF2": 2.13, "r²SCAN+rVV10": 2.67, "optB88-vdW": 1.77, "RPBE": 3.98}, "in_rev-vdW-DF2": {"copies_by_their_bonds": {"O to 1 Sc (×2)": 3}, "bonds_to_the_slab_Å": {"O–Sc": "2.02"}, "to_the_nearest_other_copy_Å": "3.32 to 3.42", "mean_bader_charge_e": -0.83, "work_function_eV": 2.69, "largest_move_of_a_slab_atom_Å": 0.18, "structure_Å": "C 9.17 5.73 3.89; C 8.45 4.61 3.20; O 9.02 4.14 2.15; C 7.22 4.14 3.72; C 6.38 3.14 3.21; C 5.08 2.84 3.91; O 6.62 2.43 2.16; C 9.72 11.05 3.92; C 9.01 9.93 3.22; O 9.59 9.47 2.16; C 7.79 9.45 3.73; C 6.95 8.45 3.20; C 5.66 8.12 3.89; O 7.21 7.77 2.15; C 11.45 2.49 3.91; C 10.75 1.36 3.22; O 11.32 0.91 2.16; C 9.54 0.87 3.74; C 8.69 -0.12 3.21; C 7.39 -0.43 3.91; O 8.93 -0.81 2.16"}}, {"copies": 4, "per_nm²": 2.5, "each_further_copy_eV": {"rev-vdW-DF2": 1.94, "r²SCAN+rVV10": 2.51, "optB88-vdW": 1.56, "RPBE": 4.36, "range": "2.80 eV, 108% of their mean size (0.95 eV without RPBE)", "signs": "agree"}, "mean_of_all_copies_eV": {"rev-vdW-DF2": 2.08, "r²SCAN+rVV10": 2.63, "optB88-vdW": 1.72, "RPBE": 4.07}, "in_rev-vdW-DF2": {"copies_by_their_bonds": {"O to 1 Sc (×2)": 3, "C to 1 Sc (×2); O to 1 Sc (×2)": 1}, "bonds_to_the_slab_Å": {"C–Sc": "2.67 to 2.69", "O–Sc": "2.01 to 2.03"}, "to_the_nearest_other_copy_Å": "3.30 to 3.51", "mean_bader_charge_e": -0.93, "work_function_eV": 2.79, "largest_move_of_a_slab_atom_Å": 0.2, "structure_Å": "C 2.08 0.59 3.92; C 3.38 0.92 3.23; O 3.62 0.24 2.16; C 4.23 1.91 3.76; C 5.42 2.41 3.22; C 6.11 3.57 3.89; O 5.98 1.97 2.15; C 0.34 9.19 3.89; C 1.64 9.53 3.20; O 1.90 8.84 2.15; C 2.47 10.54 3.73; C 3.68 11.02 3.21; C 4.39 12.15 3.91; O 4.27 10.57 2.17; C 10.81 6.51 2.49; C 9.38 6.10 2.19; O 9.17 4.80 2.16; C 8.29 7.02 2.47; C 8.38 8.41 2.55; C 7.32 9.22 3.25; O 9.42 9.09 2.09; C -0.21 3.81 3.96; C 1.06 4.18 3.22; O 1.31 3.48 2.17; C 1.88 5.20 3.73; C 3.10 5.68 3.21; C 3.81 6.81 3.91; O 3.68 5.22 2.16"}}, {"copies": 5, "per_nm²": 3.1, "each_further_copy_eV": {"rev-vdW-DF2": 2.84, "r²SCAN+rVV10": 3.34, "optB88-vdW": 2.33, "RPBE": 4.84, "range": "2.51 eV, 75% of their mean size (1.01 eV without RPBE)", "signs": "agree"}, "mean_of_all_copies_eV": {"rev-vdW-DF2": 2.24, "r²SCAN+rVV10": 2.77, "optB88-vdW": 1.84, "RPBE": 4.23}, "in_rev-vdW-DF2": {"copies_by_their_bonds": {"O to 1 Sc (×2)": 5}, "bonds_to_the_slab_Å": {"O–Sc": "2.00 to 2.03"}, "to_the_nearest_other_copy_Å": "3.28 to 3.43", "mean_bader_charge_e": -0.86, "work_function_eV": 2.6, "largest_move_of_a_slab_atom_Å": 0.25, "structure_Å": "C 6.39 12.48 4.04; C 7.49 11.80 3.28; O 7.79 12.34 2.15; C 8.09 10.66 3.83; C 9.05 9.80 3.29; C 9.46 8.58 4.05; O 9.62 9.96 2.15; C 2.74 5.32 3.95; C 3.84 4.56 3.26; O 4.17 5.01 2.11; C 4.41 3.43 3.86; C 5.34 2.52 3.34; C 5.75 1.34 4.18; O 5.89 2.58 2.18; C -0.81 6.75 4.33; C -1.81 6.03 3.45; O -1.66 6.21 2.19; C -2.80 5.23 4.05; C -3.83 4.50 3.44; C -4.78 3.68 4.28; O -4.06 4.49 2.17; C -0.13 2.90 4.06; C 0.96 2.21 3.30; O 1.24 2.73 2.15; C 1.56 1.06 3.85; C 2.51 0.19 3.29; C 2.91 -1.05 4.04; O 3.07 0.33 2.14; C 6.60 6.38 3.96; C 6.13 7.61 3.23; O 6.71 7.83 2.11; C 5.10 8.38 3.77; C 4.45 9.51 3.24; C 3.26 10.06 3.98; O 4.77 10.14 2.16"}}, {"copies": 6, "per_nm²": 3.8, "each_further_copy_eV": {"rev-vdW-DF2": 4.37, "r²SCAN+rVV10": 4.84, "optB88-vdW": 3.94, "RPBE": 6.71, "range": "2.77 eV, 56% of their mean size (0.90 eV without RPBE)", "signs": "agree"}, "mean_of_all_copies_eV": {"rev-vdW-DF2": 2.59, "r²SCAN+rVV10": 3.12, "optB88-vdW": 2.19, "RPBE": 4.64}, "in_rev-vdW-DF2": {"copies_by_their_bonds": {"O to 1 Sc (×2)": 5, "O to 1 Sc": 1}, "bonds_to_the_slab_Å": {"O–Sc": "1.97 to 2.06"}, "to_the_nearest_other_copy_Å": "2.80 to 3.24", "mean_bader_charge_e": -0.81, "work_function_eV": 2.81, "largest_move_of_a_slab_atom_Å": 0.33, "structure_Å": "C 9.27 4.96 4.52; C 8.73 4.00 3.49; O 8.96 4.26 2.25; C 8.05 2.88 3.98; C 7.25 1.97 3.28; C 6.69 0.79 4.01; O 6.89 2.12 2.06; C 0.58 1.16 3.07; C 0.97 2.57 3.41; O 1.19 3.34 2.38; C 1.06 2.89 4.76; C 1.51 4.08 5.44; C 1.36 4.05 6.96; O 2.00 5.08 4.90; C 7.40 7.80 4.33; C 6.54 6.98 3.41; O 6.58 7.34 2.17; C 5.82 5.90 3.92; C 4.90 5.10 3.22; C 4.45 3.78 3.75; O 4.41 5.44 2.09; C -0.67 12.13 4.52; C -0.19 11.13 3.50; O -0.35 11.44 2.26; C 0.38 9.94 3.99; C 1.05 8.91 3.31; C 1.51 7.70 4.05; O 1.35 8.96 2.06; C -1.12 5.66 4.02; C -1.66 6.86 3.31; O -1.49 6.86 2.04; C -2.36 7.87 4.00; C -3.07 8.98 3.52; C -3.72 9.86 4.55; O -3.22 9.32 2.28; C 11.33 1.80 4.41; C 10.79 0.79 3.44; O 10.98 0.98 2.19; C 10.09 -0.31 3.99; C 9.20 -1.17 3.34; C 8.49 -2.24 4.11; O 8.88 -1.06 2.11"}}, {"copies": 7, "per_nm²": 4.4, "each_further_copy_eV": {"rev-vdW-DF2": 6.54, "r²SCAN+rVV10": 7.21, "optB88-vdW": 6.07, "RPBE": 10.62, "range": "4.55 eV, 60% of their mean size (1.14 eV without RPBE)", "signs": "agree"}, "mean_of_all_copies_eV": {"rev-vdW-DF2": 3.16, "r²SCAN+rVV10": 3.7, "optB88-vdW": 2.74, "RPBE": 5.49}, "in_rev-vdW-DF2": {"copies_by_their_bonds": {"O to 1 Sc; O to 2 Sc": 3, "O to 1 Sc (×2)": 2, "O to 1 Sc": 1, "O to 2 Sc": 1}, "bonds_to_the_slab_Å": {"O–Sc": "1.99 to 2.29"}, "to_the_nearest_other_copy_Å": "2.64 to 3.09", "mean_bader_charge_e": -0.86, "work_function_eV": 2.74, "largest_move_of_a_slab_atom_Å": 0.68, "structure_Å": "C 13.31 0.21 3.25; C 12.52 1.46 3.45; O 12.09 2.02 2.36; C 12.32 1.88 4.76; C 11.61 3.01 5.24; C 11.50 3.19 6.75; O 11.08 3.88 4.51; C 6.45 7.10 2.89; C 5.61 8.30 2.68; O 5.80 8.85 1.51; C 4.71 8.76 3.62; C 3.89 9.88 3.47; C 3.17 10.42 4.67; O 3.74 10.52 2.36; C 5.99 2.06 4.58; C 6.64 2.90 3.51; O 6.43 2.56 2.29; C 7.43 3.96 3.96; C 8.39 4.73 3.29; C 9.03 5.85 4.03; O 8.78 4.50 2.10; C 0.76 8.38 4.45; C 1.66 7.67 3.48; O 1.59 8.04 2.23; C 2.48 6.67 4.00; C 3.37 5.79 3.37; C 4.15 4.84 4.21; O 3.60 5.74 2.10; C -3.26 8.54 4.97; C -2.80 9.23 3.72; O -3.32 8.92 2.58; C -1.78 10.20 3.88; C -1.26 10.95 2.85; C -0.12 11.88 3.04; O -1.75 10.91 1.64; C 5.19 13.24 3.34; C 5.99 11.99 3.26; O 6.34 11.61 2.05; C 6.30 11.36 4.45; C 7.07 10.18 4.74; C 7.17 9.83 6.22; O 7.64 9.47 3.90; C -1.30 6.10 3.01; C -0.28 5.06 2.75; O -0.11 4.85 1.47; C 0.41 4.36 3.73; C 1.28 3.29 3.50; C 1.87 2.53 4.66; O 1.59 2.86 2.31"}}], "denser_layers": "The search stopped once further copies bound over 3.5 eV more weakly than a lone one on PET-MAD. ", "unevenness": "In rev-vdW-DF2 these counts lie above patches of a thinner and a denser layer: 2 (0.22 eV a cell), 3 (0.14 eV a cell). Either the copies gather into islands, or the cell or the search missed a lower arrangement.", "whether_the_methods_agree_on_further_copies": {"margin_eV": 0.05, "on_each_member's_sign": {"agree": 7, "disagree": 0}, "on_each_pair's_order": {"agree": 16, "disagree": 4, "too_close_to_tell": 1}}, "run_times": ["a search for a fragment's layers with the learned potential PET-MAD (200 atoms): 4,935 s on 16 vCPUs (AMD EPYC).", "anneals by molecular dynamics, and relaxations with a learned potential, and not DFT, 7 runs (102 to 186 atoms): 104 to 163 s each on one shared H100.", "relaxations with a learned potential, and not DFT, 7 runs (102 to 186 atoms): 2 to 5 s each on one shared H100.", "rev-vdW-DF2 relaxation of a slab in our DFT code, 31 runs (88 to 186 atoms): 95 to 1,943 s each on 16 vCPUs (AMD EPYC, Intel Xeon).", "rev-vdW-DF2 single point on a slab in our DFT code, with a search for lower electronic states, 9 runs (88 to 186 atoms): 34 to 816 s each on 16 vCPUs (AMD EPYC, Intel Xeon).", "r²SCAN+rVV10 single point on a slab in our DFT code, with a search for lower electronic states, 8 runs (88 to 186 atoms): 141 to 549 s each on 16 vCPUs (AMD EPYC, Intel Xeon).", "optB88-vdW single point on a slab in our DFT code, with a search for lower electronic states, 8 runs (88 to 186 atoms): 49 to 103 s each on 16 vCPUs (AMD EPYC, Intel Xeon).", "RPBE single point on a slab in our DFT code, with a search for lower electronic states, 8 runs (88 to 186 atoms): 48 to 135 s each on 16 vCPUs (AMD EPYC, Intel Xeon)."]}